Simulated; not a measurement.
{"formula": "HgZnS2", "space_group": "I-42d", "property": "band gap", "method": {"name": "HSE06, without phonons or spin–orbit coupling, but for the values that name the coupling", "program": "dft", "known_error": "In our tests on 150 semiconductors to which it gave 1 to 4 eV, HSE06 missed the measured gap by 0.3 eV on average, and was up to about 1 eV too narrow in ionic ones."}, "notes": ["The change that spin–orbit coupling makes to the gap is from HSE06 made self-consistent with it."], "values": {"band_gap_eV": 1.62, "gap_type": "direct", "valence_top_at": "Γ", "conduction_bottom_at": "Γ", "least_direct_gap_eV": 1.62, "band_gap_with_spin_orbit_eV": 1.62, "least_direct_gap_with_spin_orbit_eV": 1.62}, "structure": {"cell": {"a": 5.684, "c": 11.142}, "sites": [["Hg", "4a", 0, 0, 0], ["Zn", "4b", 0, 0, 0.5], ["S", "8d", 0.2844, 0.25, 0.125]], "relaxed_in": "r²SCAN", "starting_structure": "a calculated one from the Alexandria database"}, "ground_state": {"method": "r²SCAN", "program": "dft", "energy_above_hull_meV_per_atom": 22, "band_gap_eV": 0.98, "band_gap_with_spin_orbit_eV": 0.97, "magnetic_order": "none"}, "run_times": {"this_property": ["HSE06 single point, 2 runs (8 atoms): 9 s (3×3×3 k-mesh) and 17 s (75 k-points) on 16 vCPUs (AMD EPYC).", "HSE06+SOC single point (8 atoms, 3×3×3 k-mesh): 39 s on 16 vCPUs (AMD EPYC).", "Together these used 17 vCPU-minutes."]}}